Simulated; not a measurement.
{"formula": "Li2TaNbSe4", "space_group": "P-6m2", "property": "orbital make-up of the electronic states", "method": {"name": "r²SCAN, with Löwdin's projections of the states", "program": "our DFT code", "known_error": "In our tests on 61 crystals, our DFT code and VASP agreed within 0.05 eV on a centre and 1 point on a share nine times in ten, but another choice of orbitals often changes a share by 10 to 60% of itself, and typically moves a centre by 0.1 eV, or by 0.3 for an early metal's d and 0.7 for a metal's p."}, "notes": ["Our DFT code projects the states on free atoms' orbitals, made orthogonal by Löwdin's method, and our own script averages over energy, so counts and shares are approximate.", "A shell's centre is the mean energy of the middle 80% of its filled states, over all its element's atoms, and its marks are the means around their 10% and 90% points. Its count includes its share of the bonds, so a formally empty shell has one too.", "Energies are from the valence-band top, and states are counted down to −17 eV. A shell may have gaps between its marks, so its centre is a mean and needn't be a level. Weight in a distant band can pull a mark far out, and the centre too.", "The shares of the highest filled and the lowest empty state are means over any states that are degenerate with them. Those within 0.3 eV can differ, since a flatter band nearby can outweigh that state.", "The rest of the states lies in shells that aren't named, such as most elements' outer s, or in no orbital, as between the atoms. Most metals' empty p shells aren't projected on, so their neighbours' counts and shares take in part of that weight.", "These states are calculated without spin–orbit coupling, which would split Se 4p and Ta 5d."], "structure": {"cell": {"a": 3.512, "c": 13.57}, "sites": [["Li", "2g", 0, 0, 0.2497], ["Ta", "1a", 0, 0, 0], ["Nb", "1b", 0, 0, 0.5], ["Se", "2h", "1/3", "2/3", 0.1219], ["Se", "2i", "2/3", "1/3", 0.3775]], "relaxed_in": "r²SCAN", "starting_structure": "a calculated one from the Open Quantum Materials Database"}, "values": {"filled_shells": {"Ta 5d": {"electrons_per_atom": 4.1, "centre_eV": -3.24, "lower_mark_eV": null, "upper_mark_eV": -0.8}, "Nb 4d": {"electrons_per_atom": 4.2, "centre_eV": -3.23, "lower_mark_eV": null, "upper_mark_eV": -0.9}, "Se 4p": {"electrons_per_atom": 4.6, "centre_eV": -4.42, "lower_mark_eV": -6.4, "upper_mark_eV": -2.7}}, "shares_within_0.3_eV_of_the_valence_band_top_percent": {"Ta 5d": 56, "Se 4p": 19, "Nb 4d": 19, "the rest": 6}, "shares_within_0.3_eV_of_the_conduction_band_bottom_percent": {"Nb 4d": 47, "Se 4p": 18, "Ta 5d": 16, "the rest": 19}, "shares_of_the_highest_filled_state_percent": {"Ta 5d": 47, "Nb 4d": 27, "Se 4p": 20, "the rest": 7}, "shares_of_the_lowest_empty_state_percent": {"Nb 4d": 42, "Ta 5d": 20, "Se 4p": 17, "the rest": 22}}, "ground_state": {"method": "r²SCAN", "program": "our DFT code", "energy_above_hull_meV_per_atom": 0, "magnetic_order": "none"}, "notes_on_the_results": {"notes": ["Part of Ta 5d lies far down, among the s bands, which pull its lower mark down to −8.9 eV, so that isn't given as a value.", "Part of Nb 4d lies far down, among the s bands, which pull its lower mark down to −8.5 eV, so that isn't given as a value.", "The remaining notes are on the crystal's structure and ground state.", "At its size, the gap in r²SCAN is typically 20 to 40% too narrow, by our tests, and can be under half the real one."]}, "run_times": {"this_property": ["Our DFT code, r²SCAN single point with density of states (8 atoms, 300 k-points, 1,296-point k-mesh for the density of states): 33 s on 16 vCPUs (Intel Xeon)."]}}